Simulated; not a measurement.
{"formula": "SrPt2Bi4", "space_group": "P4_2/mnm", "property": "plasma frequency and Fermi velocity", "method": {"name": "r²SCAN+rVV10", "program": "The DFT code and BoltzTraP2 26.3.1", "known_error": "In our tests on 28 metals, its plasma frequencies missed the measured ones by 13% in the median and were mostly too high, most of all in the magnets Fe and FeSn, at 1.7 and 2.6 times the measured."}, "notes": ["BoltzTraP2 interpolated the bands from 392 irreducible k-points. The sums over the Fermi surface are at 300 K, without spin–orbit coupling. The plasma frequency is Drude's, unscreened. All electrons are taken to have one mean free path λ, which isn't calculated. Correlations that make electrons heavier are left out."], "structure": {"cell": {"a": 9.181, "c": 4.451}, "sites": [["Sr", "2a", 0, 0, 0], ["Pt", "4f", 0.2672, 0.2672, 0], ["Bi", "8i", 0.195, 0.5671, 0]], "relaxed_in": "r²SCAN+rVV10", "starting_structure": "a calculated one from the Alexandria database"}, "values": {"plasma_frequency_eV": 3.32, "rms_fermi_velocity_1e5_m_per_s": 4.95, "resistivity_times_mean_free_path_1e-16_ohm_m2": 23.9, "lowest_plasma_frequency_eV": 2.96, "highest_plasma_frequency_eV": 3.95, "resistivity_times_mean_free_path_along_best_axis_1e-16_ohm_m2": 17.9, "resistivity_times_mean_free_path_along_worst_axis_1e-16_ohm_m2": 28.7}, "ground_state": {"method": "r²SCAN+rVV10", "program": "dft", "energy_above_hull_meV_per_atom": 106, "magnetic_order": "none"}, "notes_on_the_results": {"notes": ["The plasma frequency is 2.96 eV in the ab plane and 3.95 along c, with a root mean square of 3.32. On their own k-mesh, these sums have 0.46 states per eV and atom at the Fermi level.", "The resistivity times λ is 28.7 × 10⁻¹⁶ Ω m² in the ab plane and 17.9 along c, with a harmonic mean of 23.9."]}, "run_times": {"this_property": ["r²SCAN+rVV10 single point with band energies, 7 runs (14 atoms, 108 k-points): from 12 s (bands at 33 k-points) to 52 s (bands at 320 k-points) on 16 vCPUs (Intel Xeon), summing to 3.9 min.", "BoltzTraP2, band interpolation and Boltzmann transport, 4 runs (14 atoms, 7 bands): from 3 s (72 irreducible k-points) to 4 s (392 irreducible k-points) on 4 vCPUs (AMD EPYC), summing to 14 s.", "Together these used 63 vCPU-minutes."]}}